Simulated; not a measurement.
{"material": "amorphous Ti₃₈Ge₃₃Ta₂₉ oxide", "nominal_atomic_percent": {"Ge": 10.49, "O": 68.2, "Ta": 9.22, "Ti": 12.08}, "how_its_cells_were_made": "The learned potential PET-MAD-S 1.6 cooled 6 melts of about 100 atoms (starting temperature 3600 to 4400 K) at 79 to 97 K/ps, with its pressure corrected to DFT's, to 45% of their starting temperature, and then to 300 K in a few ps. VASP, in r²SCAN+rVV10 without spin, then relaxed each glass's atoms and volume at 0 K. Springs kept the hot anions from pairing. So fast a quench leaves more disorder than a real glass has, and the composition may really crystallise or unmix.", "cell": "Number 3 of 6. One cell's values scatter about the glass's.", "atoms_in_the_cell": {"Ge": 10, "O": 69, "Ta": 10, "Ti": 12}, "structure": {"method": "A learned potential's quench, last relaxed in r²SCAN+rVV10 by our DFT code.", "cubic_cell_side_angstrom": 10.952, "positions_angstrom": {"Ge": [[4.7, 3.9, 6.33], [9.29, 1.6, 0.66], [1.55, 3.52, 7.19], [10.04, 9.51, 4.76], [1.76, 8.87, 7.46], [1.88, 9.94, 3.42], [5.51, 1.22, 5.75], [7.64, 9.59, 3.14], [1.88, 3.21, 1.34], [6.76, 6.19, 7.4]], "O": [[9.38, 7.92, 4.9], [8.1, 5.97, 3.03], [0.44, 6.09, 4.75], [8.39, 2.42, 1.93], [1.48, 3.08, 3.06], [0.56, 8.51, 8.68], [3.72, 1.9, 3.11], [8.32, 4.98, 0.86], [1.84, 10.62, 7.29], [3.34, 8.26, 7.96], [7.77, 6.07, 6.03], [9.96, 1.83, 6.52], [5.19, 5.42, 7.12], [2.58, 8.34, 3.67], [3.59, 3.87, 1.45], [0.38, 9.79, 0.3], [10.06, 4.07, 3.48], [6.01, 10.61, 6.32], [8.91, 10.87, 0.55], [4.33, 1.85, 9.26], [9.82, 4.82, 9.59], [1.39, 1.97, 8.03], [10.51, 6.58, 2.16], [2.29, 10.7, 1.88], [6.88, 0.32, 9.98], [4.28, 10.27, 3.47], [2.4, 2.11, 0.13], [9.97, 6.86, 7.6], [6.32, 7.89, 7.66], [7.11, 7.52, 0.34], [2.75, 6.18, 6.52], [3.58, 4.43, 9.74], [1.18, 3.15, 5.52], [7.36, 5.45, 8.84], [2.5, 10.88, 9.9], [3.76, 1.52, 5.91], [3.3, 3.83, 7.39], [0.87, 4.6, 1.06], [4.28, 8.59, 5.56], [5.14, 5.82, 1.35], [5.5, 9.36, 10.61], [10.37, 10.14, 6.33], [5.99, 2.73, 6.59], [6.47, 8.57, 3.89], [4.44, 10.59, 8.29], [0.06, 1.62, 0.93], [6.17, 3.61, 10.55], [8.1, 3.27, 4.68], [1.26, 8.27, 5.91], [8.51, 8.7, 1.86], [4.44, 8.26, 1.75], [6.68, 10.53, 1.96], [1.8, 0.42, 4.47], [8.76, 2.47, 10.17], [8.47, 9.1, 9.59], [4.7, 6.5, 3.91], [4.08, 3.96, 4.71], [10.07, 7.34, 10.55], [2.43, 5.6, 3.28], [9.93, 4.55, 6.31], [8.68, 10.5, 4.16], [6.15, 1.29, 4.1], [6.1, 3.97, 2.92], [1.84, 6.57, 9.63], [4.92, 1.21, 0.74], [4.55, 6.76, 9.61], [1.17, 4.89, 8.14], [0.17, 9.56, 3.4], [10.42, 0.07, 8.99]], "Ta": [[5.23, 7.35, 0.31], [7.48, 9.64, 0.07], [10.86, 6.31, 9.21], [0.56, 5.19, 2.91], [5.02, 9.12, 7.11], [8.01, 4.21, 10.15], [3.16, 5.87, 8.53], [4.39, 4.93, 2.95], [5.09, 0.72, 2.63], [7.98, 3.99, 2.96]], "Ti": [[4.67, 8.35, 3.6], [2.51, 2.06, 4.46], [9.86, 3.18, 5.3], [4.4, 3.15, 10.67], [10.34, 9.36, 9.85], [9.6, 6.42, 5.92], [2.12, 6.89, 5.01], [2.92, 0.83, 8.45], [10.94, 0.56, 7.36], [1.41, 0.33, 0.45], [5.16, 0.22, 10.06], [8.79, 6.81, 1.59]]}}, "density": {"method": "The volume that VASP's r²SCAN+rVV10 gave after the learned potential's quench.", "known_error": "It was 4% from the measured density (root mean square) in 45 oxide glasses and dense films.", "g_per_cm3": 5.33}, "thermal_conductivity": {"method": "Calculated by the harmonic theory of Allen and Feldman, in r²SCAN+rVV10 without spin, by our plane-wave PAW DFT code. That relaxed the cell's atoms again at its volume, to 0.003 eV/Å, and found its force constants by perturbation theory, at 500 eV and Γ. They were interpolated to 4×4×4 wavevectors, with the long-ranged forces of the Born charges. A mode's diffusivity sums its couplings to the others by the heat flux, and we gave that sum's delta function a Gaussian's standard deviation of 1.1 meV, which is four spacings of the lower half of the modes. The modes have Bose–Einstein statistics, and the structure is frozen at every temperature. Anharmonicity, the long free paths of sound waves, any electrons' heat and a film's interfaces are left out.", "known_error": "It usually reads low, and it failed its check on films. For about 55 bulk oxide glasses at room temperature, it gave a median 0.8 of the measured value, and 0.65 to 1.1 for eight in ten. About a quarter of those were measured as diffusivities, which we multiplied by our own heat capacities. For 19 oxide and nitride films the median was 0.8 too, but that range was 0.5 to 1.6, and it predicted the changes between one laboratory's films no better than assuming none. In–Zn and In–Ga–Zn oxides read 0.45 to 0.75, and no oxide of Hf or Zr could be checked. Other temperatures are nearly unchecked, and the cold values can be much lower still, as Si₃N₄'s was at 100 K.", "cautions": ["Some of these results are doubtful; see the notes after them."], "at_300_k_w_per_m_k": 0.808, "along_x_y_and_z_at_300_k_w_per_m_k": [0.817, 0.868, 0.738], "by_temperature_w_per_m_k": {"100 K": 0.408, "150 K": 0.56, "200 K": 0.669, "250 K": 0.749, "300 K": 0.808, "400 K": 0.886, "500 K": 0.932, "600 K": 0.961}, "notes_on_the_results": {"cautions": ["In this cell, some interpolated modes away from Γ are imaginary, and are left out."]}}, "dielectric_response": {"method": "Perturbation theory in r²SCAN+rVV10 by our DFT code, on a shifted 2×2×2 mesh, with the ions' part from the harmonic modes at Γ. One soft mode can dominate that part in a cell.", "known_error": "These weren't themselves checked against measurements. In 356 oxide cells both constants were a median 2% above those of a method in VASP, whose static constant erred by about 25% against measured oxides. That one was 1.6 to 1.8 times too high for five of nine films with much La or Zr, and only 0.4 to 0.6 of the four highest measured constants, those of Nb₂O₅, SrTa₂O₆, LaLuO₃ and a bismuth borate.", "electronic_dielectric_constant": 4.21, "static_dielectric_constant": 19.8, "mean_born_charges_e": {"Ge": 3.79, "O": -2.31, "Ta": 6.14, "Ti": 5.01}}, "run_times": ["r²SCAN+rVV10 relaxation, perturbation theory with a field and Allen–Feldman sums in our DFT code (101 atoms): 630 s on 16 vCPUs (AMD EPYC)."]}